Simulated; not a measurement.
{"formula": "Na3Y3PdO8", "space_group": "R-3m", "property": "spin–orbit splittings at the band edges", "method": {"name": "r²SCAN with spin–orbit coupling", "program": "dft", "known_error": "In our tests on 11 semiconductors with no atom heavier than tellurium, r²SCAN's split-off energies were typically 5% under the measured ones (in Carrier and Wei, arXiv:cond-mat/0403409), while its gaps are usually too narrow, and its spin splittings have had only one test against measurement (Sakano et al., arXiv:1205.3005)."}, "notes": ["The bands, and so the gap, were made self-consistent with spin–orbit coupling, with no atom moved.", "The crystal has an inversion, which with time reversal keeps every level twofold, so no band's spins are split.", "Coordinates of k are in the reciprocal axes of the conventional cell.", "The remaining notes are on the crystal's structure and ground state.", "In our tests on compounds of Rh, Ir, Pd, Pt or Au with oxygen or a halogen, the gap in r²SCAN was typically 30 to 50% narrower than HSE06's, which may itself be too wide."], "structure": {"cell": {"a": 6.651, "c": 16.343}, "sites": [["Na", "9d", 0.5, 0, 0.5], ["Y", "9e", 0.5, 0, 0], ["Pd", "3a", 0, 0, 0], ["O", "6c", 0, 0, 0.2631], ["O", "18h", 0.152, 0.848, 0.0676]], "relaxed_in": "r²SCAN", "starting_structure": "a calculated one from the Alexandria database"}, "values": {"r²SCAN_gap_without_the_coupling_eV": 1.87, "r²SCAN_gap_with_the_coupling_eV": 1.85, "valence_top_at": "zone-boundary point k = (0, 0.5, 1)", "conduction_bottom_at": "zone-boundary point k = (0, 0.5, 1)", "valence_spin_splitting_meV": 0, "valence_spin_splitting_coefficient_α_eV_Å": 0, "conduction_spin_splitting_meV": 0, "conduction_spin_splitting_coefficient_α_eV_Å": 0}, "ground_state": {"method": "r²SCAN", "program": "dft", "energy_above_hull_meV_per_atom": 68, "magnetic_order": "none"}, "notes_on_the_results": {"notes": ["Without the coupling, neither edge is a threefold level that lies clear of the other bands, so no split-off energy is given."]}, "run_times": {"this_property": ["r²SCAN+SOC single point with band energies (15 atoms, 50 k-points, with a search for the band edges over many further k-points): 6 s on 16 vCPUs (AMD EPYC)."]}}